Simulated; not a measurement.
{"formula": "RbNaIn2I8", "space_group": "P-3", "property": "relaxed structure and formation energy", "method": {"name": "r²SCAN+rVV10", "program": "our DFT code"}, "notes": ["A learned potential took the relaxation's first steps, and DFT finished it. No distortion of lower symmetry was looked for, except any that an order of spins or orbitals brings, so the crystal may be unstable against one.", "The values with spin–orbit coupling rest on a further run, with no atom moved. All the others leave it out. In our tests on six compounds, our DFT code and VASP differed by 0.01 eV per atom on average in the coupling's effect on the formation energy.", "The hull is built from a list of measured and predicted phases of these elements, in the same method. Most of those were relaxed by a learned potential and then loosely by DFT, which in a few left the potential's cell as it was.", "A label such as I1 counts that element's sites, in the structure's order.", "The formation energy is relative to bcc Rb, bcc Na, fcc In and solid I₂.", "Our list of phases has no other structure of this formula, so none was compared.", "The gap of a halide in r²SCAN+rVV10 is typically 25 to 35% too narrow, by our tests.", "With spin–orbit coupling a gap in r²SCAN+rVV10 is usually too narrow, so it needn't be nearer the real one than the gap without."], "values": {"formation_energy_eV_per_atom": -0.944, "energy_above_hull_meV_per_atom": 15, "cohesive_energy_eV_per_atom": 2.52, "band_gap_eV": 2.87, "gap_is_direct": false, "least_direct_gap_eV": 2.91, "density_g_per_cm3": 4.34, "volume_Å3_per_atom": 43.18, "magnetic_order": "none", "formation_energy_with_spin_orbit_eV_per_atom": -0.933, "band_gap_with_spin_orbit_eV": 2.6, "least_direct_gap_with_spin_orbit_eV": 2.6, "dimensions_of_bonding": 3, "is_polar": false, "nearest_neighbours_Å": {"In–I": 2.72, "Na–I": 3.13, "Rb–I": 4.26}, "neighbours": {"Rb": "12 I (6 at 4.26 and 6 at 4.31 Å) [RbI₁₂ cuboctahedron]", "Na": "6 I at 3.13 Å [NaI₆ octahedron, angles 87 to 93°]", "In": "4 I (1 at 2.72 and 3 at 2.74 Å) [InI₄ tetrahedron]", "I1": "1 In at 2.72 Å and 3 Rb at 4.31 Å", "I2": "1 In at 2.74 Å, 1 Na at 3.13 Å and 1 Rb at 4.26 Å"}, "lowest_mixture_of_other_formulas": [{"formula": "RbInI4", "space_group": "R3c", "share_of_atoms": 0.5, "formation_energy_eV_per_atom": -1.017, "structure_is_from": "the Materials Project"}, {"formula": "InI3", "space_group": "C2/m", "share_of_atoms": 0.333, "formation_energy_eV_per_atom": -0.614, "structure_is_by_analogy": true}, {"formula": "NaI", "space_group": "Fm-3m", "share_of_atoms": 0.167, "formation_energy_eV_per_atom": -1.472, "structure_is_from": "the Materials Project"}], "energy_above_that_mixture_meV_per_atom": 15}, "structure": {"cell": {"a": 7.467, "c": 10.73}, "sites": [["Rb", "1a", 0, 0, 0], ["Na", "1b", 0, 0, 0.5], ["In", "2d", "1/3", "2/3", 0.2487], ["I", "2d", "1/3", "2/3", -0.0052], ["I", "6g", 0.0224, 0.3437, 0.6774]], "relaxed_in": "r²SCAN+rVV10", "before_relaxation": {"source": "a calculated one from the Alexandria database", "space_group": "P-3", "cell": {"a": 7.694, "c": 11.229}, "sites": [["Rb", "1a", 0, 0, 0], ["Na", "1b", 0, 0, 0.5], ["In", "2d", "1/3", "2/3", 0.2467], ["I", "2d", "1/3", "2/3", 0.0006], ["I", "6g", 0.0109, 0.3328, 0.6834]]}}, "notes_on_the_results": {"notes": ["Through its 6 I, Na shares corners with 6 In. Through its 4 I, In shares corners with 3 Na. That count leaves out Rb.", "No moments survive from a start with parallel spins.", "The band gap is indirect, from a point near k = (0.33, 0.33, 0.42) to Γ. The least direct gap lies at Γ. Here k is in the reciprocal axes of the conventional cell."], "on_the_method": {"known_error": "On compounds with a large volume per atom in our tests, it missed measured formation enthalpies by 0.06 eV per atom and volumes by 1.7% on average. Its competing phases and elements may have used any of our builds. Put on one zero, their energies agreed within 0.13 meV per atom in nine of ten, but about one magnetic run in fifty ended in another state."}}, "run_times": {"relaxation_and_ground_state": ["The learned potential PET-MAD, first guess at the structure, which DFT may not use (12 atoms): 13 s on 4 vCPUs (AMD EPYC).", "Our DFT code, r²SCAN+rVV10 single point, 2 runs (12 atoms, 18 k-points): 19 s and 23 s (spin-polarised) on 4 vCPUs (Intel Xeon).", "Our DFT code, r²SCAN+rVV10 relaxation, 2 runs (12 atoms): 9 s (18 k-points, 7 steps) and 11 s (81 k-points, 2 steps) on 16 vCPUs (Intel Xeon).", "Our DFT code, r²SCAN+rVV10 single point with band energies, 2 runs (12 atoms, 18 k-points): 10 s (bands at 24 k-points) and 12 s (bands at 49 k-points) on 16 vCPUs (Intel Xeon).", "Our DFT code, r²SCAN+rVV10+SOC single point with band energies, 2 runs (12 atoms, 18 k-points): 16 s (with a search for the band edges over many further k-points) and 18 s (bands at 9 k-points) on 16 vCPUs (Intel Xeon).", "Together these used 24 vCPU-minutes."]}}